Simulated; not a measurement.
{"formula": "Ba3(BO3)As", "space_group": "P6_3/mmc", "property": "lattice thermal conductivity", "of": {"temperature_K": 600}, "method": {"name": "the phonons' Boltzmann equation with three-phonon, four-phonon and isotope scattering, and wave-like tunnelling between branches, on forces from r²SCAN", "program": "The DFT code, phono3py 4.13 and FourPhonon 1.3, with our own scripts for the force constants", "known_error": "In our tests near 300 K, some in PBEsol, crystals that were too anharmonic for this method or had imaginary modes came out at 0.3 to 4 times the measured value."}, "notes": ["An element's sites are numbered in the order in which the structure lists them.", "Wavevectors q are in the reciprocal axes of the conventional cell.", "The remaining notes are on the crystal's structure and ground state.", "The gap in r²SCAN is typically 20 to 30% too narrow, by our tests."], "caution": "Some of these results are doubtful; see the notes after them.", "structure": {"cell": {"a": 5.534, "c": 13.914}, "sites": [["Ba", "2b", 0, 0, 0.25], ["Ba", "4f", "1/3", "2/3", 0.6021], ["B", "2c", "1/3", "2/3", 0.25], ["As", "2a", 0, 0, 0], ["O", "6h", 0.4782, 0.9564, 0.25]], "relaxed_in": "r²SCAN", "starting_structure": "a measured one from the Crystallography Open Database"}, "values": {"conductivity_W_per_m_K": null}, "ground_state": {"method": "r²SCAN", "program": "dft", "energy_above_hull_meV_per_atom": 0, "magnetic_order": "none"}, "notes_on_the_results": {"notes": ["The conductivity isn't settled, since at 600 K the calculated widths of its phonons are on average 9.5% of their frequencies, and we trust this perturbation theory only up to 8%. Without four-phonon scattering, whose calculated rates are unsure once they are so high, the mean width would be 4.9%. The fitted force constants give no imaginary phonon.", "The solution itself came to 0.88 W/(m K), as a mean over directions. That and the figures below may be far off, and count as no values. In our tests, crystals that were too anharmonic mostly came out at 0.4 to 0.9 times their measured conductivities, but CuI at 4 times. The force constants were fitted to the forces in 54 randomly displaced supercells, with Born charges found by perturbation theory with r²SCAN.", "By direction, the solution came to 0.98 W/(m K) in the plane of a and b, and 0.69 along c.", "The heat capacity is 1.65 MJ/(m³ K). In displacements as large as classical thermal motion's, the cubic forces are 22% of the harmonic ones. The strongest bonds set that figure, which says little of a loosely held atom. Over all the modes, most of which carry little heat, the phonons' widths are on average 9.5% of their frequencies, and would be 4.9% without four-phonon scattering. Four-phonon collisions make 18% of the scattering of those that carry the heat.", "Half of the heat is carried by phonons below 36 cm⁻¹, and nine tenths below 145, in a spectrum that reaches 1239 and whose widest gap runs from 270 to 572. Half is carried by free paths of over 10 nm, in modes that hold 0.65% of the heat capacity. Half is carried by phonons that are faster than 2.1 km/s, and half by those that live longer than 4.5 ps. These medians follow whichever modes still carry the heat, so more scattering can raise them.", "By frequency, in steps of 25 cm⁻¹ from zero, the shares of the heat are 26, 36, 15, 5, 6, 2, 0, 0, 2 and 2%, with 5% above 250. By branch, counted from the lowest at each wavevector, the first 6 carry 17, 18, 20, 6, 9 and 2%, and the other 42 together 27%.", "These are the 8 modes with the largest shares of the heat on this mesh of 605 wavevectors, each with its number of equivalent wavevectors, its frequency, speed and lifetime, and their joint share: branch 3 at q = (1/11, 0, 1/5), ×12, 34 cm⁻¹, 4.1 km/s, 8.1 ps, 7.1%; branch 2 at q = (1/11, 0, 1/5), ×12, 20 cm⁻¹, 2.5 km/s, 16 ps, 5.2%; branch 3 at q = (1/11, 0, 0), ×6, 30 cm⁻¹, 4.4 km/s, 7.9 ps, 5.0%; branch 2 at q = (1/11, 0, 0), ×6, 17 cm⁻¹, 2.6 km/s, 21 ps, 4.6%; branch 1 at q = (1/11, 0, 0), ×6, 14 cm⁻¹, 2.1 km/s, 29 ps, 4.3%; branch 1 at q = (1/11, 0, 1/5), ×12, 18 cm⁻¹, 2.1 km/s, 17 ps, 4.0%; branch 5 at q = (1/11, 0, 2/5), ×12, 43 cm⁻¹, 3.5 km/s, 5.4 ps, 2.7%; branch 3 at q = (0, 0, 1/5), ×2, 17 cm⁻¹, 3.4 km/s, 21 ps, 2.1%. The modes nearest Γ also stand for the longer waves that the mesh misses, so their shares, and those of the lowest frequencies, depend on the mesh. The four-phonon rates are sampled at random, so the lifetime and share of a mode that is scattered mostly that way can be far off.", "It would be 38% higher without four-phonon scattering, 2% higher with one isotope of each element, and the same by relaxation times, which treat every collision as resisting the flow. The rise without four-phonon scattering is more than those collisions' share suggests, partly since it rests on modes with little other scattering, which are sampled coarsely. Tunnelling between modes gives 23% of it, or 0.20 W/(m K), which is left out of the shares of the heat above. Our own correction for the longest sound waves, which phono3py's mesh samples poorly, gives 11% of the conductivity. In grains of 100 nm, whose walls scatter every phonon, it is 0.76 W/(m K), or 86% as much. Of the heat in those grains, tunnelling aside, half is carried below 44 cm⁻¹ and nine tenths below 215, and the lowest three branches carry 47%. With the bulk crystal's tunnelling, the conductivity within such a grain is 0.85 W/(m K) along a, 0.85 along b and 0.57 along c. Tunnelling isn't calculated again for the mean values without four-phonon scattering, with one isotope of each element and in grains, but is held at 0.20 W/(m K).", "By the fitted force constants, the lowest optical mode at Γ is 47 cm⁻¹, moving the atoms mostly perpendicular to c, with 86% of its kinetic energy on Ba (47% on Ba2 and 39% on Ba1) and 11% on O; and the lowest mode of the waves that double the cell, at A, is 27 cm⁻¹, moving the atoms mostly perpendicular to c, with 77% of its kinetic energy on Ba (51% on Ba2 and 26% on Ba1) and 12% on As. Under 40 cm⁻¹ the fit can be off by tens of cm⁻¹, and can hide a weak instability.", "At 600 K its phonons are strongly damped. Heat then also shifts their frequencies, which is left out, and can change the value by a third or more.", "A separate calculation of its harmonic spectrum, by frozen waves, found no imaginary mode at its own wavevectors."]}, "run_times": {"this_property": ["Drawing of randomly displaced supercells: 1 s on 4 vCPUs (AMD EPYC).", "r²SCAN single point, 58 runs: from 8 s (64 atoms, 3 k-points) to 50 s (80 atoms, 12 k-points) on 16 vCPUs (AMD EPYC), summing to 20 min.", "r²SCAN DFPT permittivity and Born charges with their ground state (16 atoms, 50 k-points, further k-points of its own for the field's response): 34 s on 16 vCPUs (AMD EPYC).", "phono3py and FourPhonon, phonon Boltzmann transport with three-phonon scattering and randomly sampled four-phonon processes, after a fit of force constants to given forces (16 atoms, 605 three-phonon q-points): 3.3 min on 16 vCPUs (AMD EPYC).", "Together these used 6.4 vCPU-hours."]}}